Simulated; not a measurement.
{"formula": "V2ZnC", "space_group": "R3m", "property": "plasma frequency and Fermi velocity", "method": {"name": "r²SCAN", "program": "The DFT code and BoltzTraP2 26.3.1", "known_error": "In our tests on 28 metals, its plasma frequencies missed the measured ones by 13% in the median and were mostly too high, most of all in the magnets Fe and FeSn, at 1.7 and 2.6 times the measured."}, "notes": ["BoltzTraP2 interpolated the bands from 1456 irreducible k-points. The sums over the Fermi surface are at 300 K, without spin–orbit coupling. The plasma frequency is Drude's, unscreened. All electrons are taken to have one mean free path λ, which isn't calculated. Correlations that make electrons heavier are left out."], "structure": {"cell": {"a": 2.883, "c": 19.681}, "sites": [["V", "3a", 0, 0, 0], ["V", "3a", 0, 0, 0.2211], ["Zn", "3a", 0, 0, 0.4433], ["C", "3a", 0, 0, 0.6108]], "relaxed_in": "r²SCAN", "starting_structure": "a calculated one from the Alexandria database"}, "values": {"plasma_frequency_eV": 1.88, "rms_fermi_velocity_1e5_m_per_s": 2.0, "resistivity_times_mean_free_path_1e-16_ohm_m2": 29.9, "lowest_plasma_frequency_eV": 1.84, "highest_plasma_frequency_eV": 1.94, "resistivity_times_mean_free_path_along_best_axis_1e-16_ohm_m2": 29.1, "resistivity_times_mean_free_path_along_worst_axis_1e-16_ohm_m2": 31.7}, "ground_state": {"method": "r²SCAN", "program": "dft", "energy_above_hull_meV_per_atom": 29, "magnetic_order": "none"}, "notes_on_the_results": {"notes": ["The plasma frequency is 1.84 eV in the ab plane and 1.94 along c, with a root mean square of 1.88. On their own k-mesh, these sums have 0.40 states per eV and atom at the Fermi level.", "The resistivity times λ is 29.1 × 10⁻¹⁶ Ω m² in the ab plane and 31.7 along c, with a harmonic mean of 29.9.", "The remaining notes are on the crystal's structure and ground state.", "Another structure of this formula, one from OQMD in space group P6_3/mmc, lies 23 meV per atom below the crystal."]}, "run_times": {"this_property": ["r²SCAN single point with band energies, 4 runs (4 atoms, 968 k-points): from 13 s (bands at 198 k-points) to 18 s (bands at 320 k-points) on 4 vCPUs (AMD EPYC), summing to 65 s.", "r²SCAN single point with band energies (4 atoms, 968 k-points, bands at 1,456 k-points): 11 s on 16 vCPUs (AMD EPYC).", "BoltzTraP2, band interpolation and Boltzmann transport, 3 runs (4 atoms, 4 bands): from 3 s (198 irreducible k-points) to 11 s (1,456 irreducible k-points) on 4 vCPUs (Intel Xeon), summing to 18 s.", "Together these used 8.5 vCPU-minutes."]}}